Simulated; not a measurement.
{"formula": "BiI3", "space_group": "P-31m", "property": "point defect", "of": {"defect": "interstitial Li"}, "method": {"name": "HSE06 supercell at one k-point, with the atoms held where r²SCAN+rVV10 left them after a search in PBEsol, and corrected for its size", "program": "VASP 6.6.1, with our DFT code for the band gap and the permittivities, and pydefect 0.10.1 for the correction"}, "notes": ["Charges from +1 to −1 were calculated, in a supercell of 48 atoms whose images lie 13.0 Å apart. There, at one mean-value k-point, away from Γ, VASP relaxed ten defect structures with PBEsol, and then, with r²SCAN+rVV10, the best at each charge that the defect held. A relaxation stops, often at its first step in the second functional, once it is predicted to gain under 4 meV more in the first or 8 meV in the second, and that gain is counted. One that runs out of steps may have up to 50 meV left. The size correction (after Kumagai and Oba) uses a static permittivity of 6.0 to 17.3 by axis.", "Only the nearest neighbours are listed, so longer bonds may be left out.", "In such a compound of Bi, HSE06's gap may be too wide as well as too narrow, and the levels' depths err with it.", "The remaining notes are on the crystal's structure and ground state.", "Without spin–orbit coupling, the gap in r²SCAN+rVV10 of a compound of Pb, Bi or Po can be far wider than the real one, as it is in PbTe and Bi₂Te₃.", "With spin–orbit coupling a gap in r²SCAN+rVV10 is usually too narrow, so it needn't be nearer the real one than the gap without."], "caution": "Some of these results are doubtful; see the notes after them.", "values": {"host_band_gap_eV": 2.88, "stable_charges": [1], "further_charges_may_be_stable": true, "transition_levels": []}, "structure": {"cell": {"a": 7.532, "c": 7.001}, "sites": [["Bi", "2c", "1/3", "2/3", 0], ["I", "6k", 0.3336, 0, 0.2572]], "relaxed_in": "r²SCAN+rVV10", "starting_structure": "a calculated one from the Materials Project"}, "ground_state": {"method": "r²SCAN+rVV10", "program": "our DFT code", "energy_above_hull_meV_per_atom": 0, "magnetic_order": "none"}, "notes_on_the_results": {"notes": ["VASP then ran HSE06 on four of the defect's structures and on the perfect cell, with the atoms held. Those are the states that were stable in r²SCAN or might become so, and the hybrid hasn't tested any other charge. The valence-band top is the perfect cell's highest level, moved by r²SCAN's step from its k-point to the true top, and the gap of 2.9 eV is HSE06's by our DFT code. These values leave out spin–orbit coupling, which narrows the ground state's gap by 1.29 eV.", "The study in r²SCAN has these doubts. A charge more negative than 0 would be unusual for this defect, and isn't counted. Whether a charge more negative than +1 is stable isn't known, since that turns on an energy that this method can't give. The hybrid ran only on its structures, so a level beside a charge of −1 isn't settled here either.", "As the Fermi level rises through the gap, the defect's charge seems to go from +1 to −1. (+1/−1) isn't settled, and came out 2.23 eV above the valence-band top and 0.65 eV below the conduction-band bottom. It takes more than one electron at once (negative U), and there the charge 0 lies 0.28 eV higher.", "Counting from the valence-band top, the study from r²SCAN+rVV10's energies, in the same gap, has (+1/−1) at 2.23 eV. Not all of that study's levels are settled.", "At a charge of +1, it has 6 I at 3.02 Å. At a charge of −1, it has 6 I at 2.93 to 3.20 Å, and one Bi atom has moved 0.9 Å off its site.", "At a charge of −1 the defect has more electrons than its kind usually holds. The extra electrons may be trapped on the host's atoms beside it, and no run shows whether they would be lower if trapped far away."], "on_the_method": {"known_error": "This sort of defect wasn't checked systematically, but donors' levels deeper than 0.1 eV were 0.3 eV from measured ones on average, and anion vacancies' 0.5 eV."}}, "run_times": {"this_property": ["Our DFT code, r²SCAN single point, 2 runs (8 atoms): 8 s (36 k-points) and 12 s (150 k-points) on 4 vCPUs (AMD EPYC).", "Our DFT code, r²SCAN single point with band energies, 3 runs (8 atoms, 36 k-points): from 8 s (bands at 3 k-points) to 15 s (bands at 38 k-points) on 4 vCPUs (AMD EPYC), summing to 34 s.", "Our DFT code, HSE06 single point (8 atoms, 36 k-points): 43 s on 16 vCPUs (AMD EPYC).", "Our DFT code, r²SCAN single point with band energies (8 atoms, 4×4×4 k-mesh, bands at 4 k-points): 11 s on 4 vCPUs (AMD EPYC).", "Our DFT code, r²SCAN DFPT Γ-point phonons, permittivity and Born charges with their ground state (8 atoms, 4×4×4 k-mesh, further k-points of its own for the field's response): 37 s on 16 vCPUs (AMD EPYC).", "pydefect, finite-size charge corrections, 20 runs: 2 to 4 s each on 4 vCPUs, summing to 52 s.", "Its runs, timed or not, include those on the perfect crystal, and the semilocal search for the defect's structures."]}}